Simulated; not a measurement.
{"formula": "Cr2TeO6", "space_group": "P4_2/mnm", "property": "lattice thermal conductivity", "of": {"temperature_K": 600}, "method": {"name": "the phonons' Boltzmann equation with three-phonon, four-phonon and isotope scattering but none by spins, and wave-like tunnelling between branches, on forces from r²SCAN+U", "program": "The DFT code, phono3py 4.13 and FourPhonon 1.3, with our own scripts for the force constants", "known_error": "In our test of r²SCAN near 300 K on 44 crystals that are bonded in three dimensions, it lay typically 13% above single crystals' measured values and 50% above polycrystals', and one in ten was off by a factor of 2. None of those was a metal or a magnet, or held hydrogen."}, "notes": ["The crystal is taken as perfectly ordered, and any mixing of its elements on one kind of site, as in a solid solution, would usually lower the conductivity, and greatly if their masses differ widely.", "The conductivity is a mean over directions, for the perfect lattice as it is at 0 K, whether or not that survives to this temperature.", "The force constants were fitted to the forces in 66 randomly displaced supercells, with Born charges found by perturbation theory with PBEsol+U, on the crystal as relaxed in that, with a U of 2.8 eV on Cr.", "The forces are those of the antiferromagnetic state that was calculated, at 0 K. Heat that the spins carry is left out, and so is their scattering of phonons. That scattering would lower the lattice's part, above all where the spins are disordered. In our test at 300 K, MnF₂, MnO and MnTe, and NiO and Fe₂O₃ with a U, came out at 0.7 to 1.4 times their measured conductivities, but Cr₂O₃ at 3.4 times.", "The strongest bonds set the cubic forces' share, which says little of a loosely held atom.", "The carriers' medians are weighted by the heat that each mode carries, and that of the free path needn't be the product of the other two. These medians follow whichever modes still carry the heat, so more scattering can raise them.", "Branches are counted from the lowest at each wavevector.", "The phonons' mesh has 405 wavevectors, and a listed mode's share of the heat is that of all its equivalent wavevectors together. The modes nearest Γ also stand for the longer waves that the mesh misses, so their shares, and those of the lowest frequencies, depend on the mesh.", "Tunnelling between branches is in the conductivity, and is left out of the shares of the heat and of the medians.", "The grains' walls are taken to scatter every phonon. The values by axis within one grain have the bulk crystal's tunnelling.", "An element's sites are numbered in the order in which the structure lists them.", "The heat capacity and the diffusivity too are the vibrations' alone.", "Wavevectors q are in the reciprocal axes of the conventional cell.", "The values leave out spin–orbit coupling.", "The remaining notes are on the crystal's structure and ground state.", "In our tests on oxides, the gap in r²SCAN with a U missed measured ones by 0.5 eV on average, and was about as often too wide as too narrow.", "r²SCAN+U can choose the wrong magnetic order, or give one to a crystal that really has none."], "values": {"conductivity_W_per_m_K": 18, "conductivity_by_axis_W_per_m_K": {"a": 16, "b": 16, "c": 22}, "isotopically_pure_conductivity_W_per_m_K": 18, "conductivity_in_100_nm_grains_W_per_m_K": 11, "conductivity_by_axis_within_one_100_nm_grain_W_per_m_K": {"a": 11, "b": 11, "c": 13}, "frequency_below_which_heat_is_carried_in_100_nm_grains_cm-1": {"50%": 133, "90%": 323}, "percent_of_heat_by_the_lowest_three_branches_in_100_nm_grains": 59, "lattice_thermal_diffusivity_mm2_per_s": 5.1, "isochoric_heat_capacity_MJ_per_m3_K": 3.58, "heat_carriers": {"median_free_path_nm": 49, "median_speed_km_per_s": 4.2, "median_lifetime_ps": 9.9, "percent_of_heat_capacity_that_carries_half_the_heat": 1.0}, "frequency_below_which_heat_is_carried_cm-1": {"50%": 103, "90%": 269}, "percent_of_heat_by_frequency_cm-1": {"0 to 50": 16, "50 to 100": 33, "100 to 150": 26, "150 to 200": 11, "200 to 250": 3, "250 to 300": 3, "300 to 350": 4, "over 350": 5}, "percent_of_heat_by_branch": {"1": 32, "2": 19, "3": 21, "4": 3, "5": 6, "6": 3, "7 to 54": 16}, "modes_that_carry_the_most_heat": [{"branch": 3, "at": "q = (1/9, 0, 1/5)", "equivalent_wavevectors": 8, "frequency_cm-1": 89, "speed_km_per_s": 8.1, "lifetime_ps": 20, "percent_of_heat": 5.1}, {"branch": 3, "at": "q = (0, 0, 1/5)", "equivalent_wavevectors": 2, "frequency_cm-1": 66, "speed_km_per_s": 8.8, "lifetime_ps": 52, "percent_of_heat": 4.2}, {"branch": 1, "at": "q = (1/9, 0, 0)", "equivalent_wavevectors": 4, "frequency_cm-1": 38, "speed_km_per_s": 4.6, "lifetime_ps": 74, "percent_of_heat": 3.7}, {"branch": 1, "at": "q = (1/9, 0, 1/5)", "equivalent_wavevectors": 8, "frequency_cm-1": 47, "speed_km_per_s": 4.2, "lifetime_ps": 51, "percent_of_heat": 3.6}, {"branch": 3, "at": "q = (1/9, 0, 0)", "equivalent_wavevectors": 4, "frequency_cm-1": 57, "speed_km_per_s": 6.9, "lifetime_ps": 28, "percent_of_heat": 3.1}, {"branch": 1, "at": "q = (1/9, 1/9, 1/5)", "equivalent_wavevectors": 8, "frequency_cm-1": 48, "speed_km_per_s": 4.0, "lifetime_ps": 38, "percent_of_heat": 2.2}, {"branch": 2, "at": "q = (0, 0, 1/5)", "equivalent_wavevectors": 2, "frequency_cm-1": 35, "speed_km_per_s": 4.7, "lifetime_ps": 83, "percent_of_heat": 1.9}, {"branch": 1, "at": "q = (0, 0, 1/5)", "equivalent_wavevectors": 2, "frequency_cm-1": 35, "speed_km_per_s": 4.7, "lifetime_ps": 83, "percent_of_heat": 1.9}], "heat_capacity_weighted_anharmonic_linewidth_percent_of_frequency": 1.3, "cubic_forces_at_classical_thermal_displacements_percent_of_harmonic": 18, "four_phonon_percent_of_heat_carrying_phonons_scattering": 6, "tunnelling_percent_of_conductivity": 3}, "structure": {"cell": {"a": 4.561, "c": 9.029}, "sites": [["Cr", "4e", 0, 0, 0.335], ["Te", "2a", 0, 0, 0], ["O", "4f", 0.3002, 0.3002, 0], ["O", "8j", 0.3075, 0.3075, 0.3367]], "relaxed_in": "r²SCAN+U (U = 1 eV on Cr)", "starting_structure": "a measured one from the Crystallography Open Database"}, "ground_state": {"method": "r²SCAN+U", "program": "dft", "energy_above_hull_meV_per_atom": 0, "magnetic_order": "antiferromagnetic"}, "notes_on_the_results": {"notes": ["The conductivity would be 6% higher without four-phonon scattering, and unchanged in the relaxation-time approximation.", "Our own correction for the longest sound waves, which phono3py's mesh samples poorly, gives 13% of the conductivity.", "Tunnelling isn't calculated again for the mean values without four-phonon scattering, with one isotope of each element and in grains, but is held at 0.55 W/(m K).", "By the fitted force constants, the lowest optical mode at Γ is 123 cm⁻¹, moving the atoms mostly perpendicular to c, with 100% of its kinetic energy on O (60% on O2 and 40% on O1); and the lowest mode of the waves that double the cell, at Z, is 84 cm⁻¹, moving the atoms mostly perpendicular to c, with 43% of its kinetic energy on Te, 30% on Cr and 27% on O (18% on O2).", "A separate calculation of its harmonic spectrum, by frozen waves, found no imaginary mode at its own wavevectors."]}, "run_times": {"this_property": ["Drawing of randomly displaced supercells: 2 s on 4 vCPUs (Intel Xeon).", "r²SCAN+U single point, 70 runs (spin-polarised): from 13 s (54 atoms, 6 k-points) to 61 s (90 atoms, 8 k-points) on 16 vCPUs (AMD EPYC), summing to 34 min.", "PBEsol+U single point, 2 runs (18 atoms, spin-polarised): 15 s (75 k-points) and 26 s (192 k-points) on 4 vCPUs (AMD EPYC).", "PBEsol+U relaxation (18 atoms, 75 k-points, spin-polarised, 6 steps): 24 s on 4 vCPUs (AMD EPYC).", "PBEsol+U single point with band energies (18 atoms, 192 k-points, bands at 59 k-points, spin-polarised): 17 s on 16 vCPUs (AMD EPYC).", "PBEsol+U single point with band energies (18 atoms, 192 k-points, bands at 3 k-points, spin-polarised): 28 s on 4 vCPUs (AMD EPYC).", "PBEsol+U DFPT permittivity and Born charges with their ground state (18 atoms, 72 k-points, 576-point k-mesh for the field's response in a reduced basis, spin-polarised): 4.6 min on 16 vCPUs (AMD EPYC).", "phono3py and FourPhonon, phonon Boltzmann transport with three-phonon scattering and randomly sampled four-phonon processes, after a fit of force constants to given forces (18 atoms, 405 three-phonon q-points): 2.0 min on 16 vCPUs (AMD EPYC).", "Together these used 11 vCPU-hours."]}}